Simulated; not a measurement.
{"material": "amorphous SiO₂/largely crystalline HfO₂ with an oxide layer of Nd", "family": "dipole layers between amorphous silica and largely crystalline hafnia", "design": {"dopant": "Nd", "codopant": null, "share": 50}, "added_cations_1e14_per_cm2": {"Nd": 7.26}, "method": "Learned potentials made this structure. NEP89 quenched the two films, and PET-MAD relaxed them, and then, with every mass set to 25 u, melted the middle of the stack at 5000 K, held it at 3200 K for 4.5 ps, cooled it to 1400 K in 9 ps and then to 100 K, and relaxed it. r²SCAN in our DFT code at 500 eV (PAW, Γ point, dipole correction) then relaxed it for up to 12 steps, towards 0.12 eV/Å. Atoms tagged 0 stayed where the potentials put them, and those tagged 2 moved as one body. The undoped stacks' and crystalline oxides' values were calculated beforehand in our DFT code, with the same PAW files. A threshold shift is the vacuum step of a blank, which is the same stack with a layer of HfO₂, less this stack's. The learned potential is poor for open 4f shells, so it melted La in place of Nd, and only the DFT relaxation tells the two apart. There Nd is trivalent, with its 4f electrons held in the core, so their levels are left out of the gap.", "check_against_measurements": "This method missed its check: for six elements, differences between mean shifts were 0.32 V off, where 0.25 was allowed and predicting no change gives 0.44. That supports a large change's direction, and not its size. The other quantities are unchecked. No measured shift was compared for Nd.", "limits": "There is no silicon channel, gate metal or fixed charge, and the layer was put at the interface by hand. The potentials have no explicit long-range electrostatics. PET-MAD's energies favour large dipoles more than r²SCAN's do, so it probably exaggerates differences between layers. The slab's free faces can set its gap. The melt's height is fixed by an assumed volume for each oxide, which the added thickness mostly repeats.", "note": "This is one small glass. Its step scatters from glass to glass by 0.6 to 1.2 V, depending on the layer, so only the mean of many is a prediction. A state's shares are as our DFT code divides it among the atoms, and another division would give other shares.", "caution": "Some of these results are doubtful; see the notes after them.", "zero_of_the_shifts": "The blank only adds HfO₂ to HfO₂, which should shift nothing, yet its vacuum step lies 0.26 ± 0.05 V from that of the stack with no layer, for an unknown cause. So the zero of these shifts is unsure by about that much, and those from the blank were mostly more negative than the measured ones.", "threshold_shift_of_all_cells_V": {"mean": -0.508, "standard_error": 0.069, "cells": 127, "mean_from_the_stack_with_no_layer": -0.242}, "r2SCAN": {"vacuum_step_hafnia_less_silica_eV": -0.728, "slab_gap_eV": 3.99, "highest_filled_state_shares": {"O": 0.93, "Si": 0.0, "Hf": 0.05, "Nd": 0.02}, "lowest_empty_state_shares": {"O": 0.53, "Si": 0.04, "Hf": 0.16, "Nd": 0.27}, "threshold_shift_V": -0.27, "largest_force_left_eV_per_angstrom": 0.085, "dopants": {"Nd": {"effective_coordination_number": 5.11, "oxygen_bond_angstrom": 2.375, "share_of_its_oxygens_on_Si": 0.33, "share_of_its_oxygens_on_Hf": 0.7}}, "Si_O_Si_bridges": 43, "oxygens_on_one_Si": 11, "O_O_bonds": 0}, "structure_from_the_learned_potentials": {"cell_angstrom": [10.5, 10.5, 30.0], "elements": "O O Si Si Si Si O Si O O O Si O O O O O O O O Si Si Si Si O O O O O O O Si O O O O O O Si O Si O O O Si Si Si Si O O Si Si Si O O O Si O O O O O O Si Si Si O O O O O O Hf O O O Hf O Hf O O Hf Hf O Hf O O O O Hf O Hf Hf O O O O O O O O O O O O O O O O Hf O O Hf Hf O Hf O O O O Hf Hf Hf O Hf Hf Hf Hf O O O O O O Hf O O O O Hf Hf O O Hf O O O O Nd Nd O Nd O Nd O Nd Nd O O O O O Nd Nd", "tags": "01000011111001110101001001000010001001101101101111101111101100010011000011211122222122212221112211222121211111121222211212121221121122211211212111111111111111111111", "positions_angstrom": [[1.488, 1.186, 7.213], [3.982, 1.384, 10.479], [5.208, 3.607, 6.557], [2.001, 6.512, 8.778], [0.108, 1.765, 7.908], [2.524, 10.424, 6.987], [0.595, 1.181, 12.291], [7.48, 1.307, 11.805], [3.964, 3.461, 12.237], [4.259, 9.331, 10.405], [8.431, 2.624, 11.433], [10.142, 4.735, 8.208], [2.964, 9.984, 8.506], [9.727, 10.073, 10.575], [3.894, 8.067, 14.621], [4.091, 10.198, 18.939], [0.076, 7.246, 5.414], [8.3, 7.948, 10.868], [6.92, 10.474, 6.426], [5.608, 8.15, 19.762], [5.449, 0.636, 6.76], [6.545, 5.991, 6.699], [3.656, 4.96, 11.665], [3.738, 6.014, 6.422], [5.057, 3.62, 8.174], [6.692, 3.874, 10.144], [7.717, 6.801, 5.943], [5.443, 2.107, 6.08], [2.614, 6.814, 5.59], [1.752, 9.341, 6.056], [2.34, 7.381, 10.095], [5.653, 4.68, 9.237], [9.348, 0.839, 7.399], [1.266, 7.563, 7.782], [4.894, 0.41, 16.688], [9.539, 5.99, 7.387], [3.376, 6.123, 8.007], [2.739, 8.434, 12.411], [0.908, 5.616, 12.844], [9.103, 8.836, 6.529], [3.25, 7.243, 13.415], [0.383, 1.603, 9.525], [10.342, 3.314, 7.427], [8.114, 0.739, 13.165], [8.188, 4.088, 10.687], [9.23, 7.217, 6.343], [4.351, 1.877, 12.011], [3.423, 0.539, 17.435], [4.448, 5.136, 10.255], [9.19, 4.355, 9.465], [0.494, 0.549, 10.813], [4.172, 0.146, 9.385], [2.763, 8.775, 10.816], [8.195, 5.341, 11.689], [10.304, 6.699, 12.265], [1.891, 6.459, 13.921], [8.659, 6.88, 12.1], [7.96, 9.428, 8.623], [1.737, 10.004, 10.709], [7.247, 0.074, 10.782], [6.523, 4.466, 6.131], [3.907, 4.44, 5.994], [3.986, 0.092, 6.24], [8.302, 9.443, 10.213], [1.427, 7.761, 6.165], [8.323, 10.082, 7.197], [4.218, 6.165, 12.642], [2.036, 5.167, 11.686], [5.176, 6.732, 6.232], [1.083, 5.178, 8.818], [6.45, 5.825, 8.35], [5.37, 0.556, 8.379], [5.87, 4.532, 19.214], [7.147, 9.51, 16.128], [7.55, 4.275, 22.764], [5.156, 7.763, 16.991], [1.871, 9.351, 19.273], [2.421, 8.301, 20.934], [7.551, 8.056, 24.143], [0.556, 6.81, 22.561], [4.051, 4.281, 22.773], [5.801, 5.392, 23.047], [4.049, 8.059, 24.149], [9.2, 0.227, 20.912], [5.801, 0.148, 23.055], [0.551, 4.28, 22.773], [9.3, 1.51, 24.536], [7.801, 5.167, 18.746], [2.3, 1.515, 24.543], [4.05, 2.811, 24.167], [5.801, 1.512, 24.533], [7.916, 3.523, 16.841], [5.913, 9.284, 17.941], [2.557, 1.492, 16.193], [2.301, 9.208, 24.58], [2.3, 3.96, 24.586], [5.947, 3.65, 17.325], [0.054, 0.432, 15.196], [9.297, 3.956, 24.585], [0.553, 9.534, 22.763], [4.043, 1.562, 22.58], [5.644, 2.69, 20.075], [2.299, 6.765, 24.526], [9.198, 2.765, 20.966], [7.549, 1.558, 22.578], [5.838, 0.316, 20.976], [8.186, 2.636, 18.698], [2.393, 7.373, 18.795], [9.485, 5.76, 20.942], [9.408, 4.226, 19.632], [2.42, 9.715, 17.21], [4.039, 6.81, 22.562], [7.539, 1.443, 20.306], [0.552, 8.057, 24.148], [5.803, 9.203, 24.575], [2.301, 0.153, 23.061], [7.551, 9.53, 22.757], [2.212, 0.559, 20.811], [5.672, 5.609, 20.926], [4.049, 9.535, 22.763], [1.315, 2.716, 17.443], [0.55, 2.81, 24.168], [4.181, 1.259, 20.345], [9.302, 6.76, 24.515], [0.296, 1.493, 20.481], [9.301, 5.391, 23.047], [2.3, 5.398, 23.052], [3.99, 6.895, 20.343], [9.998, 3.028, 16.649], [5.804, 3.957, 24.586], [7.405, 10.459, 18.901], [0.704, 3.167, 19.358], [5.799, 6.763, 24.514], [0.552, 1.562, 22.58], [7.55, 2.808, 24.164], [2.381, 5.589, 20.922], [10.207, 7.973, 16.499], [9.299, 9.201, 24.573], [8.185, 5.433, 16.125], [9.19, 6.626, 17.421], [9.302, 0.147, 23.056], [0.558, 0.576, 18.677], [7.549, 6.804, 22.559], [0.85, 6.776, 20.384], [7.837, 7.314, 13.395], [7.453, 2.338, 15.336], [2.356, 4.204, 16.751], [0.038, 5.73, 18.637], [9.382, 9.979, 17.138], [6.379, 6.947, 15.156], [3.841, 1.068, 13.332], [3.082, 6.644, 16.732], [4.668, 5.423, 15.396], [2.0, 10.324, 14.456], [5.987, 1.823, 12.206], [7.771, 8.134, 20.491], [6.307, 0.423, 14.654], [7.941, 7.959, 18.165], [4.325, 5.602, 18.71], [0.239, 4.337, 13.496], [3.221, 1.887, 18.482], [0.043, 8.483, 19.576], [4.28, 3.345, 15.777], [9.779, 2.317, 13.978]]}, "structure_after_r2SCAN": {"cell_angstrom": [10.5, 10.5, 30.0], "elements": "O O Si Si Si Si O Si O O O Si O O O O O O O O Si Si Si Si O O O O O O O Si O O O O O O Si O Si O O O Si Si Si Si O O Si Si Si O O O Si O O O O O O Si Si Si O O O O O O Hf O O O Hf O Hf O O Hf Hf O Hf O O O O Hf O Hf Hf O O O O O O O O O O O O O O O O Hf O O Hf Hf O Hf O O O O Hf Hf Hf O Hf Hf Hf Hf O O O O O O Hf O O O O Hf Hf O O Hf O O O O Nd Nd O Nd O Nd O Nd Nd O O O O O Nd Nd", "tags": "01000011111001110101001001000010001001101101101111101111101100010011000011211122222122212221112211222121211111121222211212121221121122211211212111111111111111111111", "positions_angstrom": [[1.488, 1.186, 7.213], [4.024, 1.385, 10.488], [5.208, 3.607, 6.557], [2.001, 6.512, 8.778], [0.108, 1.765, 7.908], [2.524, 10.424, 6.987], [0.715, 1.137, 12.232], [7.556, 1.319, 11.7], [4.036, 3.451, 12.283], [4.247, 9.329, 10.4], [8.493, 2.636, 11.353], [10.142, 4.735, 8.208], [2.964, 9.984, 8.506], [9.687, 10.108, 10.588], [3.535, 8.014, 14.631], [4.423, 10.233, 18.609], [0.076, 7.246, 5.414], [8.269, 7.936, 10.76], [6.92, 10.474, 6.426], [5.985, 8.165, 19.403], [5.449, 0.636, 6.76], [6.545, 5.991, 6.699], [3.642, 4.922, 11.634], [3.738, 6.014, 6.422], [5.057, 3.62, 8.174], [6.705, 3.833, 10.089], [7.717, 6.801, 5.943], [5.443, 2.107, 6.08], [2.614, 6.814, 5.59], [1.752, 9.341, 6.056], [2.361, 7.35, 10.101], [5.653, 4.68, 9.237], [9.348, 0.839, 7.399], [1.266, 7.563, 7.782], [5.244, 0.478, 16.413], [9.539, 5.99, 7.387], [3.376, 6.123, 8.007], [2.668, 8.493, 12.38], [0.838, 5.496, 12.613], [9.103, 8.836, 6.529], [3.068, 7.214, 13.334], [0.38, 1.606, 9.513], [10.342, 3.314, 7.427], [8.282, 0.668, 12.97], [8.178, 4.105, 10.664], [9.23, 7.217, 6.343], [4.454, 1.867, 12.005], [3.767, 0.611, 17.137], [4.463, 5.112, 10.25], [9.198, 4.404, 9.471], [0.503, 0.527, 10.771], [4.172, 0.146, 9.385], [2.743, 8.774, 10.777], [8.07, 5.37, 11.647], [10.298, 6.613, 11.982], [1.751, 6.336, 13.724], [8.664, 6.882, 11.977], [7.96, 9.428, 8.623], [1.682, 9.942, 10.565], [7.202, 0.09, 10.706], [6.523, 4.466, 6.131], [3.907, 4.44, 5.994], [3.986, 0.092, 6.24], [8.285, 9.453, 10.198], [1.427, 7.761, 6.165], [8.323, 10.082, 7.197], [4.09, 6.217, 12.539], [2.022, 5.009, 11.534], [5.176, 6.732, 6.232], [1.083, 5.178, 8.818], [6.45, 5.825, 8.35], [5.37, 0.556, 8.379], [6.163, 4.549, 18.841], [7.487, 9.514, 15.929], [7.905, 4.331, 22.352], [5.397, 7.826, 16.663], [2.209, 9.416, 18.925], [2.763, 8.352, 20.576], [7.906, 8.112, 23.731], [0.911, 6.865, 22.15], [4.406, 4.336, 22.362], [6.156, 5.447, 22.636], [4.404, 8.115, 23.737], [9.578, 0.283, 20.518], [6.156, 0.203, 22.644], [0.906, 4.336, 22.362], [9.655, 1.566, 24.124], [8.11, 5.036, 18.317], [2.655, 1.571, 24.131], [4.405, 2.867, 23.755], [6.156, 1.568, 24.122], [8.155, 3.513, 16.515], [6.18, 9.311, 17.634], [2.929, 1.504, 15.869], [2.656, 9.263, 24.168], [2.656, 4.015, 24.175], [6.172, 3.673, 16.961], [0.326, 0.609, 15.261], [9.652, 4.011, 24.173], [0.908, 9.59, 22.352], [4.398, 1.618, 22.168], [5.993, 2.728, 19.703], [2.654, 6.82, 24.115], [9.538, 2.834, 20.556], [7.904, 1.613, 22.166], [6.178, 0.363, 20.574], [8.511, 2.504, 18.28], [2.73, 7.449, 18.451], [9.828, 5.81, 20.506], [9.758, 4.258, 19.207], [2.753, 9.801, 16.892], [4.394, 6.866, 22.151], [7.892, 1.435, 19.921], [0.908, 8.113, 23.736], [6.158, 9.259, 24.163], [2.656, 0.209, 22.649], [7.906, 9.586, 22.345], [2.545, 0.602, 20.428], [6.013, 5.647, 20.529], [4.404, 9.59, 22.352], [1.52, 2.637, 17.002], [0.906, 2.866, 23.756], [4.523, 1.327, 19.986], [9.657, 6.816, 24.104], [0.648, 1.564, 20.083], [9.656, 5.447, 22.636], [2.655, 5.453, 22.64], [4.335, 6.957, 19.971], [10.235, 3.218, 16.3], [6.159, 4.013, 24.174], [7.807, 10.296, 18.635], [1.034, 3.194, 18.915], [6.154, 6.819, 24.102], [0.907, 1.618, 22.169], [7.906, 2.864, 23.752], [2.722, 5.632, 20.521], [10.645, 7.989, 16.083], [9.654, 9.256, 24.161], [8.433, 5.43, 15.736], [9.648, 6.581, 16.915], [9.657, 0.203, 22.645], [0.885, 0.638, 18.285], [7.904, 6.859, 22.148], [1.2, 6.824, 19.978], [7.961, 7.432, 13.293], [7.653, 2.296, 15.044], [2.63, 4.134, 16.363], [0.429, 5.759, 18.221], [9.676, 9.884, 16.973], [6.676, 6.808, 15.063], [4.036, 1.002, 13.313], [3.342, 6.474, 16.492], [4.917, 5.424, 15.049], [2.235, 10.213, 14.466], [6.095, 1.87, 12.171], [8.179, 8.182, 20.074], [6.559, 0.353, 14.462], [8.414, 7.796, 17.79], [4.624, 5.642, 18.349], [0.105, 4.25, 13.23], [3.559, 1.938, 18.16], [0.364, 8.556, 19.206], [4.547, 3.303, 15.406], [9.904, 2.191, 13.829]]}, "notes_on_the_results": {"known_limit": "Where our DFT code holds a lanthanide's 4f shell in the core, it uses pslibrary's PAW files with an added f projector. That projector was set by agreement with VASP, so a repeat in VASP isn't wholly independent. "}, "run_times": ["melt and quench of 2 cells with the learned potential PET-MAD, 64 runs (164 atoms): 2,869 to 5,592 s each on 4 vCPUs (AMD EPYC, Intel Xeon).", "r²SCAN relaxation in our DFT code, 127 runs (164 atoms): 146 to 1,504 s each on 16 vCPUs (AMD EPYC, Intel Xeon).", "HSE06 single point in our DFT code, 4 runs (164 atoms): 504 to 680 s each on 16 vCPUs (AMD EPYC, Intel Xeon)."]}